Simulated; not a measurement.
{"formula": "NaSb5O8", "space_group": "P-1", "property": "orbital make-up of the electronic states", "method": {"name": "r²SCAN, with Löwdin's projections of the states", "program": "our DFT code", "known_error": "In our tests on 61 crystals, our DFT code and VASP agreed within 0.05 eV on a centre and 1 point on a share nine times in ten, but another choice of orbitals often changes a share by 10 to 60% of itself, and typically moves a centre by 0.1 eV, or by 0.3 for an early metal's d and 0.7 for a metal's p."}, "notes": ["Our DFT code projects the states on free atoms' orbitals, made orthogonal by Löwdin's method, and our own script averages over energy, so counts and shares are approximate.", "A shell's centre is the mean energy of the middle 80% of its filled states, over all its element's atoms, and its marks are the means around their 10% and 90% points. Its count includes its share of the bonds, so a formally empty shell has one too.", "What a shell has below the lowest energy that is counted, as in the 2s bands of N, O and F, is left out, so its count can be short.", "Energies are from the valence-band top, and states are counted down to −12 eV, or −17 for Sb 5s. A shell may have gaps between its marks, so its centre is a mean and needn't be a level. Weight in a distant band can pull a mark far out, and the centre too.", "The shares of the highest filled and the lowest empty state are means over any states that are degenerate with them. Those within 0.3 eV can differ, since a flatter band nearby can outweigh that state.", "The rest of the states lies in shells that aren't named, such as most elements' outer s, or in no orbital, as between the atoms. Most metals' empty p shells aren't projected on, so their neighbours' counts and shares take in part of that weight.", "These states are calculated without spin–orbit coupling, which would split Sb 5p.", "The remaining notes are on the crystal's structure and ground state.", "The gap in r²SCAN is typically 20 to 30% too narrow, by our tests."], "structure": {"cell": {"a": 7.274, "b": 7.371, "c": 9.759, "alpha": 74.65, "beta": 73.89, "gamma": 86.58}, "sites": [["Na", "2i", 0.2447, 0.4378, 0.4645], ["Sb", "2i", 0.0369, 0.3949, 0.1645], ["Sb", "2i", 0.0366, 0.8184, 0.2261], ["Sb", "2i", 0.2425, 0.9401, 0.474], ["Sb", "2i", 0.3998, 0.2394, 0.8259], ["Sb", "2i", 0.4784, 0.6949, 0.8401], ["O", "2i", 0.0055, 0.8888, 0.4214], ["O", "2i", 0.041, 0.5485, 0.3167], ["O", "2i", 0.0529, 0.3618, 0.9383], ["O", "2i", 0.2525, 0.1912, 0.6986], ["O", "2i", 0.3091, 0.1898, 0.3365], ["O", "2i", 0.3217, 0.4537, 0.0749], ["O", "2i", 0.3541, 0.7986, 0.3143], ["O", "2i", 0.4387, 0.5142, 0.7337]], "relaxed_in": "r²SCAN", "starting_structure": "a measured one from the Crystallography Open Database"}, "values": {"filled_shells": {"Sb 5s": {"electrons_per_atom": 1.5, "centre_eV": -6.27, "lower_mark_eV": -9.6, "upper_mark_eV": -0.7}, "Sb 5p": {"electrons_per_atom": 1.6, "centre_eV": -3.56, "lower_mark_eV": -5.8, "upper_mark_eV": -0.7}, "O 2p": {"electrons_per_atom": 5.0, "centre_eV": -3.16, "lower_mark_eV": -6.8, "upper_mark_eV": -1.1}}, "shares_within_0.3_eV_of_the_valence_band_top_percent": {"O 2p": 52, "Sb 5p": 23, "Sb 5s": 22, "the rest": 3}, "shares_within_0.3_eV_of_the_conduction_band_bottom_percent": {"Sb 5p": 62, "O 2p": 17, "Sb 5s": 5, "the rest": 16}, "shares_of_the_highest_filled_state_percent": {"O 2p": 51, "Sb 5p": 23, "Sb 5s": 23, "the rest": 3}, "shares_of_the_lowest_empty_state_percent": {"Sb 5p": 58, "O 2p": 18, "Sb 5s": 7, "the rest": 16}}, "ground_state": {"method": "r²SCAN", "program": "our DFT code", "energy_above_hull_meV_per_atom": 0, "magnetic_order": "none"}, "run_times": {"this_property": ["Our DFT code, r²SCAN single point with density of states (28 atoms, 48 k-points, 384-point k-mesh for the density of states): 1.9 min on 16 vCPUs (AMD EPYC)."]}}